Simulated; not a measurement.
{"formula": "Y6In5Ga", "space_group": "Cmmm", "property": "Bader charges", "method": {"name": "r²SCAN, with Bader's analysis of the density", "program": "our DFT code", "known_error": "In our tests on over 100 crystals, our DFT code's and VASP's mean charges of an element differed by 0.01 e in the median, and by about 0.3 e at most, in perchlorates, where our DFT code's match a calculation with all the electrons."}, "notes": ["Sites are numbered by element in the order of the structure's list, and are given only where an element's atoms differ by 0.05 e or more.", "A Bader charge is not an oxidation state: in a salt it's usually smaller, and in an alloy it also counts how the atoms share the space.", "Our own script averages the atoms' charges, and gives any maximum of the density on a bond between two like atoms of a non-metal or metalloid to those atoms.", "Electrons between the atoms, as in an electride, count as an atom's unless the density has a maximum there."], "values": {"mean_charges_e": {"Y": 1.41, "In": -1.39, "Ga": -1.49}, "charges_of_unlike_sites_e": {"In1": -1.45, "In2": -1.34, "In3": -1.4}, "mean_basin_volumes_Å3": {"Y": 18.4, "In": 33.8, "Ga": 30.8}}, "structure": {"cell": {"a": 5.266, "b": 15.801, "c": 7.462}, "sites": [["Y", "4k", 0, 0, 0.2581], ["Y", "8n", 0, 0.3376, 0.2528], ["In", "2b", 0.5, 0, 0], ["In", "4i", 0, 0.1684, 0], ["In", "4j", 0, 0.1699, 0.5], ["Ga", "2c", 0.5, 0, 0.5]], "relaxed_in": "r²SCAN", "starting_structure": "a calculated one from the Alexandria database"}, "ground_state": {"method": "r²SCAN", "program": "our DFT code", "energy_above_hull_meV_per_atom": 44, "magnetic_order": "none"}, "notes_on_the_results": {"notes": ["The remaining notes are on the crystal's structure and ground state.", "Started from a learned potential's guess instead, DFT relaxes the crystal into another form, with space group Cmmm and 25.80 Å³ per atom, which is 3 meV per atom lower."]}, "run_times": {"this_property": ["Our DFT code, r²SCAN single point with Bader charges (12 atoms, 320 k-points): 22 s on 16 vCPUs (Intel Xeon)."]}}